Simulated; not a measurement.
{"formula": "Rb3Se2S", "space_group": "P-62m", "property": "electric field gradients and quadrupole couplings", "method": {"name": "r²SCAN+rVV10", "program": "dft", "known_error": "In our tests on 74 crystals, 83 quadrupole couplings of various elements lay typically 10% from the measured ones, and within 25% four times in five, though small ones can be far off."}, "notes": ["The gradients are for atoms at rest. Vzz is the tensor's principal value of largest size. A coupling is the size of eQVzz/h, for the isotope's tabulated quadrupole moment Q (Stone, IAEA, INDC(NDS)-0833, 2021). A site's number counts its element's sites in the structure's order.", "The remaining notes are on the crystal's structure and ground state.", "The gap in r²SCAN+rVV10 is typically 20 to 30% too narrow, by our tests."], "values": {"sites": {"Rb1": {"Vzz_1e21_V_per_m2": -0.63, "asymmetry": 0.41, "Vzz_axis": "at right angles to c", "isotope": "87Rb", "quadrupole_coupling_size_MHz": 2.03, "highest_NQR_line_MHz": 1.04}, "Rb2": {"Vzz_1e21_V_per_m2": -0.62, "asymmetry": 0.1, "Vzz_axis": "at right angles to c", "isotope": "87Rb", "quadrupole_coupling_size_MHz": 1.99, "highest_NQR_line_MHz": 0.996}, "Se": {"Vzz_1e21_V_per_m2": 62.3, "asymmetry": 0.0}, "S": {"Vzz_1e21_V_per_m2": 28.1, "asymmetry": 0.0, "isotope": "33S", "quadrupole_coupling_size_MHz": 47.1, "highest_NQR_line_MHz": 23.6}}}, "structure": {"cell": {"a": 9.096, "c": 6.134}, "sites": [["Rb", "3f", 0.2992, 0, 0], ["Rb", "3g", 0.6527, 0, 0.5], ["Se", "4h", "1/3", "2/3", 0.1968], ["S", "2e", 0, 0, 0.3267]], "relaxed_in": "r²SCAN+rVV10", "starting_structure": "a calculated one from the Open Quantum Materials Database"}, "ground_state": {"method": "r²SCAN+rVV10", "program": "dft", "energy_above_hull_meV_per_atom": 8, "magnetic_order": "none"}, "run_times": {"this_property": ["r²SCAN+rVV10 single point with electric field gradients (12 atoms, 96 k-points): 19 s on 4 vCPUs (AMD EPYC)."]}}